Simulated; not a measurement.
{"formula": "Ba8Ag3Au", "space_group": "R-3m", "property": "magnetic ground state among collinear orders", "method": {"name": "r²SCAN+rVV10", "program": "dft", "known_error": "On metals with no moment on V to Ni or in an f shell in our tests, it told rightly whether a magnet has a net moment or is an antiferromagnet in 4 of 7, gave moments to 7 of 18 that have no magnetic order, and made weak magnets' moments several times too large. Its competing phases and elements may have used any of our builds. Put on one zero, their energies agreed within 0.13 meV per atom in nine of ten, but about one magnetic run in fifty ended in another state."}, "notes": ["The moments are spins alone, and a site's is that within a sphere whose radius is about 0.4 of its atom's shortest bond.", "A label such as Ba1 counts that element's sites, in the structure's order.", "The values with spin–orbit coupling rest on a further run, with no atom moved and the spins started along c. All the others leave it out.", "The polarisation is averaged over about 0.1 eV.", "r²SCAN+rVV10 can give a metal moments that are too large, or that the real one lacks, and can choose the wrong order."], "caution": "Some of these results are doubtful; see the notes after them.", "values": {"magnetic_order": "ferromagnetic", "kind_of_order_is_decided_in_this_method": false, "net_moment_μB_per_formula_unit": 1.02, "magnetisation_T": 0.02, "site_moments_μB": {"Ba1": 0.04}, "spin_polarisation_at_fermi_level_percent": 13, "with_spin_orbit": {"net_spin_moment_μB_per_formula_unit": 0.68}, "without_it_on_the_same_k_points": {"net_spin_moment_μB_per_formula_unit": 0.69}, "list_of_orders": [{"order": "parallel spins", "energy_meV_per_magnetic_atom": 0}, {"order": "no moments", "energy_meV_per_magnetic_atom": 150}]}, "structure": {"cell": {"a": 9.564, "c": 22.463}, "sites": [["Ba", "6c", 0, 0, 0.2486], ["Ba", "18h", 0.1635, 0.8365, 0.5809], ["Ag", "9d", 0.5, 0, 0.5], ["Au", "3b", 0, 0, 0.5]], "relaxed_in": "r²SCAN+rVV10", "starting_structure": "a calculated one from the Alexandria database"}, "ground_state": {"method": "r²SCAN+rVV10", "program": "dft", "energy_above_hull_meV_per_atom": 58}, "notes_on_the_results": {"notes": ["A rougher run with slight opposed spins ended close enough in energy to parallel spins that those may not be the lowest, so the kind of order isn't decided.", "By their coarse meshes of k-points, the list's energies can be several meV off.", "This is the lowest state found from six collinear starts. The list's distances and energies, per Au, are from rougher runs with fewer k-points, on the structure relaxed from parallel spins. With the two compared states relaxed and with the full k-points, the best other state lies 143 meV per Au higher. Most of the moment lies outside the spheres of the atoms that count as magnetic, so these energies aren't couplings between those atoms' spins. One rougher run, whose opposed spins are slight within the atomic spheres, ended 17.4 meV per Au above parallel spins, and isn't counted among the other states. So parallel spins may lead by less or not at all.", "Its states at the Fermi level have no value with spin–orbit coupling, since the ground state and the further runs with it and without it don't all have the same net moment, which may or may not be the coupling's doing."]}}